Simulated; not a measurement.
{"formula": "FeOF", "space_group": "Pmmn", "property": "effective masses", "method": {"name": "r²SCAN+U+rVV10 without spin–orbit coupling or phonons, as the bare bands' conductivity masses, averaged over each edge's carriers at 300 K", "program": "The DFT code and BoltzTraP2 26.3.1"}, "notes": ["The layers lie in the ab plane.", "A carrier's mass is the harmonic mean over directions.", "The distance to the next band is the least at one k-point, among the states within 0.1 eV of the edge.", "The moments are held in their order, which a real crystal may have lost at 300 K. Another order, even of nearly the same energy, can halve or double a heavy mass.", "Values are capped at 50 mₑ. A heavier mass is only rough, and the interpolation's noise can make it far too light.", "These masses can depend strongly on the U, and with the same U two codes differed by a quarter in one of our tests. Real carriers in such a crystal may hop as small polarons, which are left out.", "The remaining notes are on the crystal's structure and ground state.", "In our tests on oxides, the gap in r²SCAN with a U missed measured ones by 0.5 eV on average, and was about as often too wide as too narrow.", "r²SCAN+U+rVV10 can choose the wrong magnetic order, or give one to a crystal that really has none."], "caution": "Some of these results are doubtful; see the notes after them.", "structure": {"origin_choice": 2, "cell": {"a": 3.094, "b": 3.799, "c": 5.606}, "sites": [["Fe", "2a", 0.25, 0.25, 0.1686], ["O", "2b", 0.25, 0.75, 0.0823], ["F", "2b", 0.25, 0.75, 0.614]], "relaxed_in": "r²SCAN+U+rVV10 (U = 2.5 eV on Fe)", "starting_structure": "a calculated one from the Materials Project"}, "values": {"electron_mass_mₑ": 4.9, "electron_masses_by_direction_mₑ": {"along a": 1.7, "along b": "over 50", "along c": "over 50"}, "electron_mass_within_layers_mₑ": 3.3, "electron_density_of_states_mass_mₑ": 10, "effective_density_of_conduction_states_at_300_K_per_cm3": 8.1e+20, "distance_to_the_next_conduction_band_of_its_spin_eV": 0.04, "hole_mass_mₑ": 3.6, "hole_masses_by_direction_mₑ": {"along b": 1.9, "along a": 5.2, "along c": 9.0}, "hole_mass_within_layers_mₑ": 2.8, "hole_density_of_states_mass_mₑ": 6.0, "effective_density_of_valence_states_at_300_K_per_cm3": 3.7e+20, "distance_to_the_next_valence_band_of_its_spin_eV": 0.23}, "ground_state": {"method": "r²SCAN+U+rVV10", "program": "dft", "energy_above_hull_meV_per_atom": 63, "magnetic_order": "antiferromagnetic"}, "notes_on_the_results": {"notes": ["Electrons: 1.69 mₑ along a, 55 along b and 220 along c, with a harmonic mean of 4.88. Within the layers the mass runs from 1.69 mₑ along a to 55 along b, with a harmonic mean of 3.28, or 3.27 with the heavier counted as 50. Their density-of-states mass, with all bands and valleys, is 10.2 mₑ. At the edge's own wavevector, the next band of its spin lies 0.05 eV higher. Among the states within 0.1 eV of the edge, that vertical distance falls to about 0.04 eV.", "The magnetic cell is twice as large as the crystal's primitive cell. That folds the bands, so the next band can be the same one, brought from another wavevector.", "The remaining notes are on the crystal's structure and ground state.", "The crystal's relaxation moved far from the starting structure.", "Another structure of this formula, one from the Materials Project in space group P4_2/m, lies 61 meV per atom below the crystal.", "In its magnetic order, a distortion strains the crystal by up to 0.2%, which is averaged out in the structure that is given."], "on_the_method": {"known_error": "We have no test on magnets or on bands as narrow as its electrons' and holes', whose masses depend strongly on the functional and the U, and whose real carriers often hop as small polarons."}}, "run_times": {"this_property": ["r²SCAN+U+rVV10 single point with band energies, 6 runs (12 atoms, 288 k-points, spin-polarised): from 13 s (bands at 1 k-point) to 32 s (bands at 120 k-points) on 16 vCPUs, summing to 2.2 min.", "BoltzTraP2, band interpolation and Boltzmann transport (12 atoms, 16 bands, 627 irreducible k-points): 12 s on 4 vCPUs (AMD EPYC).", "Together these used 37 vCPU-minutes."]}}